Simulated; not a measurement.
{"material": "amorphous SiO₂/largely crystalline HfO₂ with an oxide layer of 75% Ho and 25% Nb", "family": "dipole layers between amorphous silica and largely crystalline hafnia", "design": {"dopant": "Nb", "codopant": "Ho", "share": 75}, "added_cations_1e14_per_cm2": {"Ho": 5.44, "Nb": 1.81}, "method": "Learned potentials made this structure. NEP89 quenched the two films, and PET-MAD relaxed them, and then, with every mass set to 25 u, melted the middle of the stack at 5000 K, held it at 3200 K for 4.5 ps, cooled it to 1400 K in 9 ps and then to 100 K, and relaxed it. r²SCAN in our DFT code at 500 eV (PAW, Γ point, dipole correction) then relaxed it for up to 12 steps, towards 0.12 eV/Å. Atoms tagged 0 stayed where the potentials put them, and those tagged 2 moved as one body. The undoped stacks' and crystalline oxides' values were calculated beforehand in our DFT code, with the same PAW files. A threshold shift is the vacuum step of a blank, which is the same stack with a layer of HfO₂, less this stack's. The learned potential is poor for open 4f shells, so it melted Y in place of Ho, and only the DFT relaxation tells the two apart. There Ho is trivalent, with its 4f electrons held in the core, so their levels are left out of the gap.", "check_against_measurements": "This method missed its check: for six elements, differences between mean shifts were 0.32 V off, where 0.25 was allowed and predicting no change gives 0.44. That supports a large change's direction, and not its size. The other quantities are unchecked. No measured shift was compared for Ho. No measured shift was compared for Nb.", "limits": "There is no silicon channel, gate metal or fixed charge, and the layer was put at the interface by hand. The potentials have no explicit long-range electrostatics. PET-MAD's energies favour large dipoles more than r²SCAN's do, so it probably exaggerates differences between layers. The slab's free faces can set its gap. The melt's height is fixed by an assumed volume for each oxide, which the added thickness mostly repeats.", "note": "This is one small glass. Its step scatters from glass to glass by 0.6 to 1.2 V, depending on the layer, so only the mean of many is a prediction. A state's shares are as our DFT code divides it among the atoms, and another division would give other shares.", "caution": "Some of these results are doubtful; see the notes after them.", "zero_of_the_shifts": "The blank only adds HfO₂ to HfO₂, which should shift nothing, yet its vacuum step lies 0.26 ± 0.05 V from that of the stack with no layer, for an unknown cause. So the zero of these shifts is unsure by about that much, and those from the blank were mostly more negative than the measured ones.", "threshold_shift_of_all_cells_V": {"mean": -0.393, "standard_error": 0.077, "cells": 127, "mean_from_the_stack_with_no_layer": -0.137}, "r2SCAN": {"vacuum_step_hafnia_less_silica_eV": -0.123, "slab_gap_eV": 2.747, "highest_filled_state_shares": {"O": 0.95, "Si": 0.0, "Hf": 0.05, "Ho": 0.0, "Nb": 0.0}, "lowest_empty_state_shares": {"O": 0.35, "Si": 0.0, "Hf": 0.06, "Ho": 0.01, "Nb": 0.59}, "threshold_shift_V": -1.216, "largest_force_left_eV_per_angstrom": 0.093, "dopants": {"Ho": {"effective_coordination_number": 4.65, "oxygen_bond_angstrom": 2.221, "share_of_its_oxygens_on_Si": 0.69, "share_of_its_oxygens_on_Hf": 0.5}, "Nb": {"effective_coordination_number": 5.44, "oxygen_bond_angstrom": 1.958, "share_of_its_oxygens_on_Si": 0.0, "share_of_its_oxygens_on_Hf": 0.9}}, "Si_O_Si_bridges": 38, "oxygens_on_one_Si": 20, "O_O_bonds": 0}, "structure_from_the_learned_potentials": {"cell_angstrom": [10.5, 10.5, 30.0], "elements": "O Si O O O O Si O O O Si O O O Si O O Si O Si O Si O O O Si O Si Si O Si Si O O O O Si O O O O O Si O O O O O Si Si Si Si O O O O O O O O Si O O Si Si Si O O Si O Si O Hf O O O Hf Hf Hf O O O Hf Hf O O O Hf Hf O O Hf O O O O Hf O O Hf Hf Hf O O O O O O Hf O Hf O O O O O Hf O Hf Hf O Hf O Hf O O O O O O Hf O Hf O O O O O Hf Hf O O O O O O O Ho O O O O O Ho Ho Ho Nb Ho O Ho O O O Nb O O", "tags": "1010111101100101101110101000101111011100001000010010101001000001011011002222222111221221121211111221122211222111212121212121212122112212121112111111111111111111111111", "positions_angstrom": [[5.847, 3.851, 16.457], [9.276, 6.598, 9.065], [8.946, 9.38, 13.012], [2.996, 5.014, 5.348], [7.223, 0.397, 11.519], [5.994, 2.56, 14.106], [6.262, 8.146, 16.902], [6.808, 1.323, 16.384], [1.563, 6.036, 7.079], [8.61, 6.266, 10.488], [10.248, 10.226, 13.548], [9.256, 2.443, 7.633], [2.486, 1.594, 9.073], [4.47, 0.668, 15.035], [8.118, 1.306, 7.522], [6.178, 9.423, 9.657], [3.172, 7.532, 10.827], [5.619, 5.34, 8.619], [2.683, 0.38, 11.453], [3.449, 0.64, 10.041], [6.889, 0.031, 14.09], [3.418, 9.474, 7.602], [3.83, 5.706, 12.509], [8.483, 7.932, 8.547], [8.318, 5.189, 15.831], [4.455, 5.193, 6.051], [5.246, 6.572, 5.689], [1.819, 4.564, 6.416], [5.486, 3.903, 14.936], [4.248, 5.209, 7.709], [1.595, 1.385, 12.198], [1.012, 3.915, 10.456], [7.727, 8.511, 16.199], [10.088, 4.196, 11.141], [0.328, 7.123, 9.012], [2.216, 1.485, 13.696], [6.019, 1.097, 14.955], [2.108, 5.094, 10.526], [0.644, 3.569, 8.92], [4.739, 2.2, 7.765], [10.146, 8.079, 6.638], [4.772, 8.794, 7.026], [7.383, 9.777, 12.71], [6.522, 4.073, 8.1], [7.016, 1.912, 6.488], [3.622, 9.763, 9.205], [6.17, 6.789, 8.147], [4.974, 1.211, 10.371], [5.922, 2.996, 7.009], [5.887, 7.631, 6.774], [6.47, 0.429, 10.06], [8.675, 8.676, 7.121], [1.093, 9.353, 13.81], [8.685, 10.321, 7.17], [1.677, 2.75, 11.368], [0.257, 4.085, 6.313], [2.465, 3.141, 6.937], [6.62, 8.372, 12.455], [2.119, 8.528, 7.455], [7.323, 1.287, 8.936], [10.026, 3.853, 7.766], [3.101, 0.407, 6.869], [5.366, 3.873, 5.749], [0.172, 5.848, 13.637], [0.922, 7.451, 7.518], [8.757, 5.004, 11.521], [9.838, 0.465, 14.919], [9.201, 5.213, 8.166], [2.556, 6.276, 11.584], [5.409, 5.477, 10.202], [3.167, 1.871, 7.617], [7.318, 8.254, 6.284], [9.729, 2.461, 23.122], [8.374, 9.464, 24.583], [3.123, 5.96, 24.593], [8.374, 5.96, 24.584], [9.742, 5.959, 23.115], [7.072, 4.208, 24.222], [9.742, 9.462, 23.114], [0.173, 6.165, 17.553], [7.437, 4.141, 11.605], [9.736, 9.756, 20.905], [1.827, 7.71, 24.222], [7.079, 7.711, 24.214], [3.941, 8.328, 13.69], [8.315, 0.724, 22.632], [5.924, 2.462, 24.65], [9.442, 4.485, 17.189], [7.505, 7.712, 20.154], [3.066, 4.203, 22.641], [3.449, 8.467, 18.606], [1.819, 0.712, 24.23], [1.229, 8.048, 20.054], [4.831, 1.042, 18.607], [4.336, 9.408, 20.981], [7.897, 3.736, 18.386], [3.014, 9.954, 14.229], [0.672, 2.461, 24.652], [5.594, 4.208, 22.838], [3.606, 10.168, 17.589], [3.508, 4.139, 20.386], [4.49, 5.961, 23.12], [0.346, 4.208, 22.839], [5.934, 5.966, 24.642], [2.662, 6.437, 15.602], [6.99, 9.856, 20.382], [3.078, 7.713, 22.638], [5.593, 0.715, 22.838], [4.477, 2.462, 23.129], [0.208, 2.992, 16.813], [8.48, 0.834, 20.505], [9.314, 7.71, 19.348], [5.935, 9.459, 24.644], [6.89, 2.012, 20.024], [5.604, 7.712, 22.826], [10.102, 4.408, 19.185], [7.072, 0.713, 24.221], [4.406, 2.393, 21.073], [4.489, 9.462, 23.122], [6.081, 2.802, 18.108], [3.115, 2.464, 24.61], [3.275, 7.689, 20.408], [8.316, 4.202, 22.633], [8.435, 4.253, 20.428], [0.682, 5.964, 24.646], [1.698, 0.04, 19.011], [3.123, 9.464, 24.594], [9.449, 2.505, 21.014], [0.346, 0.715, 22.839], [3.064, 0.724, 22.643], [4.179, 6.515, 14.49], [7.209, 5.813, 20.454], [1.821, 4.208, 24.228], [8.366, 2.462, 24.601], [2.112, 5.786, 19.823], [0.356, 7.711, 22.829], [5.328, 9.442, 16.915], [8.329, 7.713, 22.628], [5.286, 0.657, 20.49], [1.109, 1.95, 18.368], [2.034, 3.065, 19.589], [0.682, 9.458, 24.645], [10.172, 6.995, 14.676], [9.588, 0.75, 18.708], [5.716, 7.048, 15.795], [4.309, 6.048, 20.977], [6.554, 7.669, 18.432], [1.985, 3.059, 15.263], [9.77, 5.795, 21.049], [3.886, 4.072, 14.72], [2.539, 9.44, 16.043], [0.689, 4.484, 14.285], [1.244, 6.46, 12.557], [5.302, 7.805, 10.726], [7.817, 6.777, 14.632], [5.414, 4.118, 12.008], [0.168, 9.426, 19.233], [1.073, 7.739, 16.095], [9.129, 5.686, 12.956], [8.662, 10.459, 16.551], [10.375, 9.149, 17.401], [6.011, 5.16, 13.974], [2.486, 1.601, 17.016], [0.322, 6.215, 19.503], [0.114, 0.77, 12.314], [4.821, 3.984, 18.955]]}, "structure_after_r2SCAN": {"cell_angstrom": [10.5, 10.5, 30.0], "elements": "O Si O O O O Si O O O Si O O O Si O O Si O Si O Si O O O Si O Si Si O Si Si O O O O Si O O O O O Si O O O O O Si Si Si Si O O O O O O O O Si O O Si Si Si O O Si O Si O Hf O O O Hf Hf Hf O O O Hf Hf O O O Hf Hf O O Hf O O O O Hf O O Hf Hf Hf O O O O O O Hf O Hf O O O O O Hf O Hf Hf O Hf O Hf O O O O O O Hf O Hf O O O O O Hf Hf O O O O O O O Ho O O O O O Ho Ho Ho Nb Ho O Ho O O O Nb O O", "tags": "1010111101100101101110101000101111011100001000010010101001000001011011002222222111221221121211111221122211222111212121212121212122112212121112111111111111111111111111", "positions_angstrom": [[6.009, 4.051, 16.371], [9.276, 6.598, 9.065], [8.977, 9.433, 12.99], [2.996, 5.014, 5.348], [7.261, 0.408, 11.47], [6.023, 2.731, 14.026], [6.353, 8.319, 16.804], [6.867, 1.494, 16.282], [1.563, 6.036, 7.079], [8.599, 6.286, 10.479], [10.256, 10.32, 13.518], [9.256, 2.443, 7.633], [2.486, 1.594, 9.073], [4.519, 0.833, 14.915], [8.118, 1.306, 7.522], [6.173, 9.402, 9.663], [3.223, 7.571, 10.731], [5.619, 5.34, 8.619], [2.697, 0.423, 11.462], [3.456, 0.639, 10.036], [6.921, 0.169, 14.014], [3.418, 9.474, 7.602], [3.845, 5.81, 12.47], [8.483, 7.932, 8.547], [8.396, 5.393, 15.753], [4.455, 5.193, 6.051], [5.246, 6.572, 5.689], [1.819, 4.564, 6.416], [5.574, 4.09, 14.882], [4.248, 5.209, 7.709], [1.604, 1.458, 12.168], [1.027, 3.969, 10.437], [7.803, 8.666, 16.062], [10.104, 4.232, 11.126], [0.328, 7.123, 9.012], [2.213, 1.616, 13.661], [6.074, 1.258, 14.866], [2.125, 5.146, 10.483], [0.644, 3.569, 8.92], [4.739, 2.2, 7.765], [10.146, 8.079, 6.638], [4.772, 8.794, 7.026], [7.414, 9.834, 12.693], [6.522, 4.073, 8.1], [7.016, 1.912, 6.488], [3.622, 9.763, 9.205], [6.17, 6.789, 8.147], [4.983, 1.193, 10.357], [5.922, 2.996, 7.009], [5.887, 7.631, 6.774], [6.471, 0.414, 10.042], [8.675, 8.676, 7.121], [1.11, 9.474, 13.83], [8.685, 10.321, 7.17], [1.713, 2.805, 11.324], [0.257, 4.085, 6.313], [2.465, 3.141, 6.937], [6.658, 8.411, 12.486], [2.119, 8.528, 7.455], [7.323, 1.287, 8.936], [10.026, 3.853, 7.766], [3.101, 0.407, 6.869], [5.366, 3.873, 5.749], [0.21, 5.983, 13.562], [0.922, 7.451, 7.518], [8.774, 5.032, 11.519], [9.817, 0.606, 14.846], [9.201, 5.213, 8.166], [2.58, 6.348, 11.518], [5.413, 5.485, 10.199], [3.167, 1.871, 7.617], [7.318, 8.254, 6.284], [9.866, 2.708, 23.016], [8.511, 9.712, 24.476], [3.26, 6.208, 24.486], [8.51, 6.208, 24.477], [9.878, 6.207, 23.009], [7.209, 4.456, 24.115], [9.878, 9.71, 23.007], [0.272, 6.399, 17.442], [7.449, 4.18, 11.604], [9.879, 10.002, 20.803], [1.964, 7.958, 24.116], [7.215, 7.959, 24.107], [3.973, 8.478, 13.586], [8.452, 0.972, 22.526], [6.061, 2.71, 24.544], [9.541, 4.7, 17.098], [7.626, 7.961, 20.085], [3.202, 4.451, 22.535], [3.603, 8.686, 18.527], [1.956, 0.96, 24.123], [1.358, 8.294, 19.91], [4.939, 1.237, 18.51], [4.458, 9.639, 20.883], [8.005, 3.964, 18.305], [3.065, 10.104, 14.173], [0.808, 2.708, 24.545], [5.731, 4.456, 22.731], [3.721, 10.36, 17.508], [3.629, 4.377, 20.28], [4.626, 6.209, 23.013], [0.482, 4.456, 22.733], [6.07, 6.214, 24.536], [2.68, 6.652, 15.502], [7.116, 10.075, 20.318], [3.214, 7.961, 22.531], [5.73, 0.962, 22.731], [4.614, 2.71, 23.022], [0.326, 3.218, 16.718], [8.596, 1.066, 20.41], [9.433, 7.956, 19.262], [6.071, 9.707, 24.537], [6.998, 2.21, 19.908], [5.741, 7.96, 22.719], [10.218, 4.647, 19.079], [7.209, 0.961, 24.114], [4.538, 2.64, 20.965], [4.625, 9.71, 23.015], [6.192, 3.008, 18.031], [3.252, 2.711, 24.504], [3.392, 7.912, 20.324], [8.453, 4.45, 22.527], [8.567, 4.499, 20.329], [0.819, 6.212, 24.54], [1.806, 0.255, 18.873], [3.26, 9.712, 24.487], [9.562, 2.742, 20.897], [0.482, 0.963, 22.732], [3.201, 0.972, 22.536], [4.221, 6.686, 14.44], [7.356, 6.066, 20.38], [1.957, 4.456, 24.122], [8.502, 2.71, 24.495], [2.232, 6.025, 19.736], [0.493, 7.959, 22.722], [5.423, 9.621, 16.777], [8.466, 7.961, 22.522], [5.394, 0.884, 20.402], [1.228, 2.17, 18.261], [2.168, 3.301, 19.452], [0.818, 9.706, 24.538], [10.211, 7.151, 14.571], [9.654, 0.947, 18.589], [5.775, 7.201, 15.729], [4.446, 6.284, 20.865], [6.684, 7.911, 18.342], [2.068, 3.23, 15.189], [9.921, 6.039, 20.942], [3.967, 4.274, 14.719], [2.618, 9.61, 15.985], [0.778, 4.636, 14.195], [1.251, 6.59, 12.446], [5.342, 7.8, 10.773], [7.871, 6.944, 14.534], [5.439, 4.207, 12.028], [0.257, 9.655, 19.11], [1.088, 7.965, 15.961], [9.16, 5.756, 12.922], [8.692, 10.618, 16.5], [10.431, 9.356, 17.281], [6.074, 5.328, 13.882], [2.595, 1.834, 16.904], [0.441, 6.459, 19.389], [0.129, 0.832, 12.261], [4.929, 4.2, 18.838]]}, "notes_on_the_results": {"known_limit": "Where our DFT code holds a lanthanide's 4f shell in the core, it uses pslibrary's PAW files with an added f projector. That projector was set by agreement with VASP, so a repeat in VASP isn't wholly independent. "}, "run_times": ["melt and quench of 2 cells with the learned potential PET-MAD, 64 runs (166 atoms): 2,017 to 4,886 s each on 4 vCPUs (AMD EPYC, Intel Xeon).", "r²SCAN relaxation in our DFT code, 128 runs (166 atoms): 128 to 1,450 s each on 16 vCPUs (AMD EPYC, Intel Xeon).", "HSE06 single point in our DFT code, 4 runs (166 atoms): 413 to 630 s each on 16 vCPUs (AMD EPYC)."]}